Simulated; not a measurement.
{"formula": "Sc4AgGa3", "space_group": "P4/mmm", "property": "optical response and colour of a metal", "method": {"name": "r²SCAN", "program": "dft", "known_error": "In our tests on 21 metals, its reflectance near 633 nm missed the measured one by 4 percentage points in the median, but by 19 to 28 in copper, TiN and AuAl₂, and in an earlier test by 38 in VN."}, "notes": ["The spectrum is that of independent particles, without local fields or spin–orbit coupling. The free electrons' damping isn't calculated, but taken as 0.1 eV. The transitions between bands are smeared by 0.1 eV, and their lifetimes, which would smooth peaks and dips, are left out.", "A reflectance is a flat surface's at normal incidence, and the colour is that of its mirror reflection in daylight. They and ε are means over polarisations. The film is free-standing and has that mean ε, and the sunlight is AM1.5G. The sphere is far smaller than the wavelength, and a value for a range is a mean over photon energy.", "The lowest plasmon is taken as the first energy at which ε₁ rises through zero with an ε₂ under 2, or under 5 if that zero is sharp. The strongest peak of energy loss can lie far higher. Over 8 eV ε₁ often grazes zero, so the plasmon can be many eV wide, and another zero could have counted. Its energy hasn't been tested against measurement."], "values": {"unscreened_plasma_energy_of_free_electrons_eV": 2.93, "polarisation_of_plasmon_and_onset": "none, as they are those of the mean ε", "lowest_plasmon_eV": 13.69, "interband_onset_eV": null, "reflectance_percent": {"450 nm": 48, "550 nm": 53, "633 nm": 56, "650 nm": 57}, "permittivity_at_633_nm": {"ε1": -1.2, "ε2": 22}, "interband_ε2": {"0.5 eV": 30, "0.75 eV": 16, "1 eV": 23, "1.25 eV": 37, "1.5 eV": 30, "2 eV": 21, "3 eV": 13, "5 eV": 8.6}, "plasmonic_quality_−ε1/ε2_at_633_nm": 0.06, "colour_CIELAB": {"L*": 78, "a*": 1, "b*": 5, "C*": 5}, "sunlight_absorbed_by_an_opaque_piece_percent": 46, "daylight_through_a_10_nm_film_percent": 25, "width_of_hyperbolic_range_eV": 0.0, "absorption_of_a_small_sphere_in_water_um2_per_um3": {"400 to 700 nm": 16, "700 to 1350 nm": 4.0}, "mean_interband_ε2_from_800_to_2500_nm": 27}, "structure": {"cell": {"a": 4.735, "c": 6.786}, "sites": [["Sc", "4i", 0, 0.5, 0.2532], ["Ag", "1a", 0, 0, 0], ["Ga", "1b", 0, 0, 0.5], ["Ga", "1c", 0.5, 0.5, 0], ["Ga", "1d", 0.5, 0.5, 0.5]], "relaxed_in": "r²SCAN", "starting_structure": "a calculated one from the Alexandria database"}, "ground_state": {"method": "r²SCAN", "program": "dft", "energy_above_hull_meV_per_atom": 28, "magnetic_order": "none"}, "notes_on_the_results": {"notes": ["The free electrons' plasma energy is 2.93 eV (2.9 across c and 3.0 along c). The mean ε₁ first rises through zero at 0.67 eV, but with an ε₂ of 24 that is too damped to count as a plasmon. The lowest zero that is sharp, or has little loss, is the plasmon at 13.69 eV.", "Up to 8 eV, the mean ε₂ of the transitions between bands has local peaks of 38 at 1.3 eV and 11 at 5.5 eV. It is already over 1 at 0.3 eV, the lowest energy that is looked at, so no onset is given. A clear window, in which it stays under 1 just above the plasmon, is looked for only where the plasmon lies under 5 eV.", "The absorption of a small sphere of it in water has no strong, clear peak between 0.5 and 5 eV, but rises to 56 μm² per μm³ by 5 eV. The sphere's plasmon needs ε₁ near −3.5 and a small ε₂.", "From 2.38 eV to 2.73 eV, ε₁ is negative for one polarisation and positive for another, and that is the widest of several such stretches. But to count as hyperbolic it has to be larger in size than ε₂ in both, and no such range is 0.05 eV wide. Within that stretch it comes nearest at 2.54 eV, where ε is −0.40 + 15i across c and 0.43 + 16i along c."]}, "run_times": {"this_property": ["r²SCAN single point with independent-particle optics (8 atoms, 392 k-points, 196-point k-mesh for the optics, 117 bands, k·p interpolation between the k-points): 67 s on 4 vCPUs (AMD EPYC)."]}}